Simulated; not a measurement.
{"formula": "Hf2FePdCu2Al2", "space_group": "P-4m2", "property": "magnetic moments under pressure", "method": {"name": "r²SCAN, from cells of slightly less and more volume with the shape and atoms relaxed, at 0 K", "program": "dft", "known_error": "In our tests of r²SCAN on three strongly magnetic metals, the net moment's fall with pressure was within 12% of the measured one in two of them, but three times too small in YFe₂, and in 29 crystals whose d ln m/d ln V was 1 or more, another meta-GGA found no magnetic order in half, and typically differed by a factor of two in the rest."}, "notes": ["The values leave out spin–orbit coupling.", "The remaining notes are on the crystal's structure and ground state.", "r²SCAN puts the magnetic metals Cr, Fe and Co too low in energy beside many of their compounds, so one that has been made can seem unstable, most of all where that element is among its competing phases.", "r²SCAN can give a metal moments that are too large, or that the real one lacks, and can choose the wrong order."], "structure": {"cell": {"a": 4.384, "c": 6.248}, "sites": [["Hf", "2g", 0, 0.5, 0.244], ["Fe", "1a", 0, 0, 0], ["Pd", "1c", 0.5, 0.5, 0.5], ["Cu", "1b", 0.5, 0.5, 0], ["Cu", "1d", 0, 0, 0.5], ["Al", "2g", 0, 0.5, 0.7609]], "relaxed_in": "r²SCAN", "starting_structure": "a calculated one from the Open Quantum Materials Database"}, "values": {"log_moment_slope_with_log_volume": 1.4, "hydrostatic_bulk_modulus_GPa": 151}, "ground_state": {"method": "r²SCAN", "program": "dft", "energy_above_hull_meV_per_atom": 58, "magnetic_order": "antiferromagnetic"}, "notes_on_the_results": {"notes": ["With 2% less and more volume (steps of 0.02 in ln V), and the shape and atoms relaxed, in the same magnetic order, the pressure changes by +3.15 and −2.89 GPa, which is a bulk modulus of 151 GPa. Each 1% of volume changes a by 0.34% and c by 0.33%.", "The integral of the spin density's size, which is 0.30 μB per atom, changes by −2.77% when squeezed and by +2.82% when stretched, so d ln m/d ln V is 1.40."]}, "run_times": {"this_property": ["r²SCAN relaxation in a fixed cell, 5 runs (16 atoms, 360 k-points, spin-polarised): from 38 s (2 steps) to 2.7 min (4 steps) on 16 vCPUs, summing to 6.5 min."]}}